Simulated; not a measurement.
{"property": "how strain changes a hop's barrier", "host": "fluorite-type CoSi2", "formula": "CoSi2", "defect": "Nb on a site of Co paired with a vacancy of Co", "symbol": "Nb_Co–v_Co", "method": "Plane-wave PAW DFT, in a supercell of 96 sites with 5×5×5 k-points, Methfessel–Paxton smearing of 0.2 eV and the defect's own symmetry, at 0 K and without vibrations, dispersion or spin–orbit coupling. The starts are the lowest form and the highest saddle of the lowest path for long-range travel that a search with elastic bands had found in r²SCAN, without strain and with an older build. That path keeps the vacancy within 5.2 Å of the guest. PBEsol relaxed the atoms to 0.005 eV/Å without strain, and to 0.01 at each strain of the series. The saddle, to twice those forces, came from a minimum-mode search on 2×2×2 k-points that tested its curvature and order once but not its ends, and was mostly followed by relaxations across that mode and our own Newton steps along it. r²SCAN and RPBE each moved the atoms again, without strain. Each method has its own lattice and elastic constants, and its cutoff's middle is 390 eV in PBEsol, 570 eV in r²SCAN and 390 eV in RPBE. Each relaxed cell was searched for lower electronic states of that symmetry. A strained one starts from the unstrained structure and magnetic order, so another form may come lower under strain. Dipoles come from the stress less the perfect supercell's, averaged over the defect's own symmetry.", "known_error": "This kind missed its check against measurements. The main methods missed five measured migration volumes, all small and four of them in metals, by 93% of their mean size on average, and one in its sign. PBEsol came within 15% on average of ten activation volumes of diffusion in Cu, Ag, Au and Al, but those are mostly the vacancy's formation. Five interstitials' anisotropies at rest in bcc metals came within 4% on average, though four were measured only as one range. No compound or saddle's anisotropy was checked. The k-mesh suits the barrier and the migration volume, in which its error mostly cancels, but is coarse for each state's own relaxation volume and dipole. ", "definitions": "Strain and stress are positive in tension. The conventional cell's a lies along x and its b in the plane of x and y, and tensors are listed as xx, yy, zz, yz, xz and xy. The elastic dipole is minus the formation energy's slope in the strain, with the atoms' chemical potentials fixed. The relaxation volume is that energy's slope in the pressure, where 1 Å³ is 6.24 meV/GPa. It's the crystal's change of volume at a fixed number of sites. An atom's listed neighbours are only its nearest, and may leave out bonds that are over about a tenth longer. So these volumes and the series leave out the new site that a vacancy's atom may take elsewhere, which its formation volume and enthalpy would include. The barrier is the saddle's energy over the lowest form's, which needn't lie beside it, and leaves out the defect's formation. The migration dipole is the saddle's less the mean over the lowest form's orientations, and a positive migration volume means that pressure raises the barrier. Under biaxial strain the crystal is a film on the named plane with a free face, and under uniaxial stress a bar along the named direction with free sides, both by linear elasticity. Slopes are for the printed orientation under each equivalent plane or direction. The series takes at each sign the one that lowers the energy most, as if the defect could turn, and does so for the form and the saddle separately, so it gives the easiest copy of this hop, which needn't be enough for long-range travel. The barrier's slopes hold only while a strain splits the lowest form's orientations by less than kT.", "notes": ["Another form lay within 0.15 eV of the lowest, and could fall below it under strain."], "host_crystal": {"space_group": "Fm-3m", "a_b_c_Å": {"PBEsol": [5.312, 5.312, 5.312], "r²SCAN": [5.315, 5.315, 5.315], "RPBE": [5.391, 5.391, 5.391]}, "volume_per_atom_Å3": {"PBEsol": 12.49, "r²SCAN": 12.51, "RPBE": 13.05}, "bulk_modulus_GPa": {"PBEsol": 194, "r²SCAN": 197, "RPBE": 171}, "elastic_constants_in_PBEsol_GPa": {"C11": 263, "C12": 160, "C44": 96}}, "lowest_form": {"structure_in_PBEsol": {"point_group_within_0.04_Å": "m", "in_words": "One Nb lies between the sites, with 8 Si at 2.46 to 2.63 Å and 5 Co at 2.62 to 2.69 Å. A site of Co, which in the perfect crystal has 8 neighbours at a mean 2.30 Å, is empty, with 8 Si at 2.22 to 2.48 Å from its middle. A site of Co, which in the perfect crystal has 8 neighbours at a mean 2.30 Å, is empty, with 1 Si at 1.89 Å and 7 Si at 2.22 to 2.30 Å from its middle. The host's other largest moves are Si by 0.41 Å.", "nearest_atoms_Å": ["Nb 0.86 -0.86 -1.72", "Si -0.68 0.68 -0.24", "Si -3.03 3.03 2.16", "Si -0.41 0.41 2.10", "Si -3.09 0.46 2.19", "Si -0.46 3.09 2.19", "Si 2.23 0.41 2.19", "Si -0.41 -2.23 2.19", "Si -3.08 3.08 -0.46", "Si 2.21 -2.21 2.20", "Si -0.46 3.12 -0.46", "Si -3.12 0.46 -0.46", "Si -0.54 -2.35 -0.36", "Si 2.35 0.54 -0.36", "Si 2.34 -2.34 -0.39", "Si -0.54 0.54 -3.22", "Si 2.32 0.54 -3.20", "Si -0.54 -2.32 -3.20", "Si 2.32 -2.32 -3.21", "Co -1.76 -0.86 -1.73"]}, "Bader_charges_and_volumes_in_PBEsol": "Nb +0.70 e and 12.3 Å³; the perfect host's Co -1.17 e and 13.5 Å³; the perfect host's Si +0.58 e and 12.0 Å³", "elastic_dipole_eV": {"PBEsol": [12.2, 12.2, 7.4, -1.0, 1.0, 0.1], "r²SCAN": [14.0, 14.0, 9.1, -0.9, 0.9, 0.2], "RPBE": [11.0, 11.0, 6.6, -0.8, 0.8, 0.0]}, "relaxation_volume_Å3": {"PBEsol": 8.7, "r²SCAN": 10.0, "RPBE": 8.9}}, "saddle": {"structure_in_PBEsol": {"point_group_within_0.04_Å": "1", "in_words": "One Nb lies between the sites, with 8 Si at 2.44 to 2.60 Å and 2 Co at 2.67 to 2.71 Å. One Co lies between the sites, with 4 Si at 2.12 to 2.20 Å. A site of Co, which in the perfect crystal has 8 neighbours at a mean 2.30 Å, is empty, with 8 Si at 2.19 to 2.43 Å from its middle. A site of Co, which in the perfect crystal has 8 neighbours at a mean 2.30 Å, is empty, with 1 Si at 1.86 Å and 7 Si at 2.17 to 2.33 Å from its middle. A site of Co, which in the perfect crystal has 8 neighbours at a mean 2.30 Å, is empty, with 8 Si at 2.31 to 2.83 Å from its middle. The host's other largest moves are Si by 0.53 Å and Si by 0.51 Å.", "nearest_atoms_Å": ["Nb 0.47 -1.45 -1.28", "Co 0.64 0.99 0.10", "Si -1.20 -0.21 0.28", "Si 2.07 2.56 -0.05", "Si -1.03 2.39 -0.01", "Si 2.15 -0.59 0.27", "Si -3.40 2.33 2.58", "Si 1.84 -2.90 2.62", "Si -0.80 -2.94 2.62", "Si -0.83 -0.33 2.62", "Si -0.86 2.35 2.66", "Si 1.86 2.39 -2.67", "Si -3.49 2.36 -0.04", "Si -3.48 -0.29 2.63", "Si -0.82 2.38 -2.71", "Si -3.55 -0.27 -0.04", "Si 1.85 -0.32 2.71", "Si -0.93 -3.00 0.06", "Si 2.01 -0.25 -2.78", "Si 1.97 -3.05 -0.01"]}, "change_in_the_cell's_moment_μB": {"PBEsol": 0.0, "r²SCAN": 1.2, "RPBE": 0.0}, "guest's_moment_μB": {"PBEsol": 0.0, "r²SCAN": 0.0, "RPBE": 0.0}, "Bader_charges_and_volumes_in_PBEsol": "Nb +0.70 e and 12.8 Å³; Co -0.65 e and 13.9 Å³", "elastic_dipole_eV": {"PBEsol": [25.0, 9.7, 16.1, -4.1, 0.2, 0.4], "r²SCAN": [29.2, 12.2, 19.1, -4.1, 0.4, 0.4], "RPBE": [23.0, 9.0, 15.5, -3.8, 0.1, 0.3]}, "relaxation_volume_Å3": {"PBEsol": 14.0, "r²SCAN": 16.4, "RPBE": 14.8}}, "hop": {"largest_moves_between_its_ends": "Co by (0.0, -0.1, 2.5) Å", "barrier_eV": {"PBEsol": 2.54, "r²SCAN": 2.59, "RPBE": 2.33}, "migration_dipole_eV": {"PBEsol": [14.4, -0.9, 5.6, -4.1, 0.2, 0.4], "r²SCAN": [16.9, -0.2, 6.8, -4.1, 0.4, 0.4], "RPBE": [13.5, -0.6, 6.0, -3.8, 0.1, 0.3]}, "migration_volume_Å3": {"PBEsol": 5.2, "r²SCAN": 6.4, "RPBE": 5.9}, "slopes_of_the_barrier": {"meV_per_%_of_biaxial_strain": {"(0 0 1)": {"PBEsol": -67, "r²SCAN": -85, "RPBE": -54}, "(0 1 0)": {"PBEsol": -211, "r²SCAN": -239, "RPBE": -202}, "(1 0 0)": {"PBEsol": 129, "r²SCAN": 137, "RPBE": 114}}, "meV_per_%_of_strain_under_uniaxial_stress": {"[1 0 0]": {"PBEsol": -126, "r²SCAN": -144, "RPBE": -114}, "[0 1 0]": {"PBEsol": 85, "r²SCAN": 91, "RPBE": 81}, "[0 0 1]": {"PBEsol": -5, "r²SCAN": -5, "RPBE": -10}}}, "classical_rates_with_an_assumed_prefactor_of_1e13_per_s": {"at_400_°C": {"log10_of_hops_per_s": {"PBEsol": -6.0, "r²SCAN": -6.4, "RPBE": -4.5}, "factor_at_1_GPa_of_pressure": {"PBEsol": 0.57, "r²SCAN": 0.5, "RPBE": 0.53}, "range_of_the_methods_in_decades": 1.9}}}, "agreement_of_the_methods": "Each of the defect's volumes and slopes has 3 methods. Of the 9 that aren't close to zero, they agree on every sign, and their range is a median 17% of the largest size. With PBEsol on 6×6×6 k-points, the migration volume is 5.2 Å³ against 5.2, which differs by 0% of the host's volume per atom. Its dipole's components change by up to 0.2 eV and its principal values by 0.1, of at most 14.4. The barrier there is 2.54 eV again.", "series_in_PBEsol": {"hydrostatic_pressure": {"volume_change_%": [-1.5, 0.0, 1.5], "pressure_GPa": [3.02, 0.0, -2.81], "lowest_form": {"mean_distance_from_Nb_to_its_8_nearest_Si_Å": [2.495, 2.508, 2.521], "mean_distance_from_an_empty_site_of_Co_to_its_neighbours_Å": [2.267, 2.285, 2.304]}, "saddle": {"mean_distance_from_Nb_to_its_8_nearest_Si_Å": [2.502, 2.514, 2.526], "mean_distance_from_an_empty_site_of_Co_to_its_neighbours_less_any_that_has_left_its_site_Å": [2.334, 2.351, 2.369]}, "barrier_eV": [2.635, 2.541, 2.445]}, "biaxial_strain_on_(0 0 1)_unless_another_is_named": {"strain_%": [-2.0, -1.0, 0.0, 1.0, 2.0], "stress_GPa": [-4.57, -2.27, 0.0, 2.28, 4.63], "volume_change_per_unit_strain": 0.78, "lowest_form": {"plane": ["(0 1 0)", "(0 1 0)", null, "(0 0 1)", "(0 0 1)"], "mean_distance_from_Nb_to_its_8_nearest_Si_Å": [2.502, 2.504, 2.508, 2.52, 2.538], "mean_distance_from_an_empty_site_of_Co_to_its_neighbours_Å": [2.28, 2.282, 2.285, 2.306, 2.333]}, "saddle": {"plane": ["(1 0 0)", "(1 0 0)", null, "(0 1 0)", "(0 1 0)"], "mean_distance_from_Nb_to_its_8_nearest_Si_Å": [2.511, 2.512, 2.514, 2.528, 2.543], "mean_distance_from_an_empty_site_of_Co_to_its_neighbours_less_any_that_has_left_its_site_Å": [2.341, 2.346, 2.351, 2.363, 2.377]}, "barrier_eV": [2.385, 2.455, 2.541, 2.419, 2.346]}, "uniaxial_stress_along_[1 0 0]_unless_another_is_named": {"strain_%": [-1.0, 0.0, 1.0], "stress_GPa": [-1.47, 0.0, 1.36], "volume_change_per_unit_strain": 0.24, "lowest_form": {"direction": ["[0 0 1]", null, "[1 0 0]"], "mean_distance_from_Nb_to_its_8_nearest_Si_Å": [2.509, 2.508, 2.511], "mean_distance_from_an_empty_site_of_Co_to_its_neighbours_Å": [2.288, 2.285, 2.292]}, "saddle": {"direction": ["[0 1 0]", null, "[1 0 0]"], "mean_distance_from_Nb_to_its_8_nearest_Si_Å": [2.516, 2.514, 2.518], "mean_distance_from_an_empty_site_of_Co_to_its_neighbours_less_any_that_has_left_its_site_Å": [2.35, 2.351, 2.356]}, "barrier_eV": [2.506, 2.541, 2.442]}}, "run_times": ["PBEsol relaxation and search for lower states of the perfect supercell, in the DFT code, 2 runs (96 atoms): 55 to 67 s each on 16 vCPUs (AMD EPYC).", "PBEsol relaxation and search for lower states, in the DFT code (95 atoms): 619 s on 16 vCPUs (Intel Xeon).", "PBEsol relaxations and searches for lower states under strain of the perfect supercell, in the DFT code, 7 runs (96 atoms): 113 to 405 s each on 16 vCPUs (AMD EPYC).", "PBEsol relaxations and searches for lower states under strain, in the DFT code (95 atoms): 1,214 s on 16 vCPUs (Intel Xeon).", "PBEsol relaxations and searches for lower states under strain, in the DFT code, in which at least one calculation stopped for want of memory, 2 runs (95 atoms): 288 to 1,281 s each on 16 vCPUs (AMD EPYC, Intel Xeon).", "PBEsol relaxations and searches for lower states under strain, in the DFT code, 2 runs (95 atoms): 933 to 1,069 s each on 32 vCPUs (AMD EPYC, Intel Xeon).", "PBEsol saddle search, in the DFT code (95 atoms): 425 s on 16 vCPUs (Intel Xeon).", "PBEsol saddle search and search for lower states, in the DFT code, in which at least one calculation stopped for want of memory, 2 runs (95 atoms): 323 to 365 s each on 16 vCPUs (AMD EPYC, Intel Xeon).", "PBEsol saddle search and search for lower states, in the DFT code, 2 runs (95 atoms): 488 to 585 s each on 32 vCPUs (Intel Xeon).", "PBEsol saddle searches and searches for lower states under strain, in the DFT code, in which at least one calculation stopped for want of memory, 3 runs (95 atoms): 380 to 1,466 s each on 16 vCPUs (AMD EPYC, Intel Xeon).", "PBEsol saddle searches and searches for lower states under strain, in the DFT code, 3 runs (95 atoms): 988 to 1,512 s each on 32 vCPUs (Intel Xeon).", "r²SCAN relaxation and search for lower states of the perfect supercell, in the DFT code (96 atoms): 124 s on 16 vCPUs (AMD EPYC).", "r²SCAN relaxation and search for lower states, in the DFT code, in which at least one calculation stopped for want of memory (95 atoms): 902 s on 16 vCPUs (Intel Xeon).", "r²SCAN relaxation and search for lower states, in the DFT code (95 atoms): 1,160 s on 32 vCPUs (Intel Xeon).", "r²SCAN saddle search and search for lower states, in the DFT code, in which at least one calculation stopped for want of memory (95 atoms): 504 s on 16 vCPUs (AMD EPYC).", "r²SCAN saddle search and search for lower states, in the DFT code, in which at least one calculation stopped for want of memory (95 atoms): 3,756 s on 32 vCPUs (AMD EPYC).", "r²SCAN saddle search and search for lower states, in the DFT code (95 atoms): 12,050 s on 32 vCPUs (Intel Xeon).", "RPBE relaxation and search for lower states of the perfect supercell, in the DFT code (96 atoms): 47 s on 16 vCPUs (AMD EPYC).", "RPBE relaxation and search for lower states, in the DFT code (95 atoms): 666 s on 16 vCPUs (Intel Xeon).", "RPBE saddle search and search for lower states, in the DFT code, in which at least one calculation stopped for want of memory (95 atoms): 470 s on 16 vCPUs (AMD EPYC).", "RPBE saddle search and search for lower states, in the DFT code (95 atoms): 1,059 s on 32 vCPUs (Intel Xeon).", "PBEsol relaxation and search for lower states, in the DFT code, in which at least one calculation stopped for want of memory (95 atoms): 241 s on 16 vCPUs (AMD EPYC).", "PBEsol relaxation and search for lower states, in the DFT code (95 atoms): 283 s on 32 vCPUs (AMD EPYC)."]}